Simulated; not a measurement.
{"film": "amorphous In–Al oxide (In:Al = 2:1)", "defect": "one added H", "series": "Added H atoms in amorphous In–Al oxide (In:Al = 2:1), from site to site", "method": "Plane-wave PAW DFT in our DFT code, at the one k-point (¼, ¼, ¼) and at the film's own fixed lattice. r²SCAN found the structures, with the middle of a smooth cutoff at 330 eV in the searches and then at 540 eV. HSE06, DD-PBE0 and HISS are single points at those structures, at 510 eV. DD-PBE0 has 1/ε∞ = 0.284 of exact exchange, by the film's calculated ε∞, and HISS is a double range-separated hybrid. An even number of electrons was relaxed without spin, and then tested for a lower magnetic state in r²SCAN, but in the hybrids only at saddles with a narrow gap. \"HSE06, relaxed\" is no single point, but has each structure converged again in HSE06. At each charge DFT relaxed starting structures about the site, and for a full shell that stayed there a learned potential proposed more. The lowest form at the site was taken, which needn't be the lowest in the cell. Where hops were searched, it then settled, step by step, into any lower minimum that it reaches with its electrons kept, either over less than 0.2 eV or, if that minimum is no hop away, by a way no higher than its lowest hop. Values are for the settled form unless they say otherwise. H was searched throughout one sphere, of radius 3.5 Å about an O, so its forms lie at different places. At +1 it's a hydroxyl. At −1 it was searched as H⁻ on metal, and separately as a hydroxyl beside two electrons that metals trap within 4.2 Å of the H, and a level takes the lower of those in each method unless it says otherwise. That second search mostly began by drawing two metals together as the O between them made way, or by making room for a lone pair on any Sn, Sb or Ge. It had no learned potential, hops or settling, so how fast its form arises is unknown, and charge 0 wasn't started from it. A formation energy has the Fermi level at the conduction edge, counts O from ½O₂ and H from ½H₂ at rest, and has Kumagai and Oba's correction for a charge's images. A level (q/q′) is the Fermi level at which those charges tie. Levels are counted from the same method's conduction edge in the perfect cell, with its atoms at rest, so a negative one is in the gap and a positive one in the band. That edge is at Γ, from a 2×2×2 mesh. Electrons that spread over more than a quarter of the atoms are the band's, and give no value. Atoms' shares and charges, lengths and harmonic wavenumbers are r²SCAN's. A free energy adds the ideal gas and three modes for each atom that comes or goes, and no other change in the film's vibrations or edges. To see whether the glass itself had relaxed, each full shell's form was undone, with any missing O put back in the best of up to 25 holes. A form one hop away wasn't, and may include such a gain. It's the end of one of the lowest few hops, and others may end lower. A metal counts as bonded to O and to H within 2.65 and 2.45 Å for In and 2.35 and 2.2 Å for Al. A bond to O is broken or made if it passes that by 0.15 Å on both sides. Coordinates are in Å from the O, the vacant site, the H or the middle of two H.", "film's_making": "The film is modelled by 6 cubic and periodic cells of 150 atoms, with no surface and no hydrogen of their own. They're fully oxidised (In at +3, Al at +3), so no cation dopes them, and they have no carriers. A learned potential cooled each from a melt, at 30 K/ps from 1,900 to 700 K, at no pressure. Its cations began mixed at random, and cells so small can't show whether they would separate. r²SCAN relaxed the cells to zero pressure, though a cube keeps a shear stress, mostly of 1 to 2 GPa, and aged them: it put a vacancy (neutral, and +2) or a proton at each O, or a hydride beside each metal atom, relaxed, undid that and relaxed again, and kept forms that were over 0.04 eV lower with no O–O or metal–metal bond. A wider search can still find lower ones. A sputtered or ALD film isn't made so, and its structure may differ.", "known_errors": "A random sample of defects was repeated, across some tens of amorphous oxides of In or Sn with various other cations. At the same structures, 34 r²SCAN levels differed in VASP by 0.03 eV, and 70 formation energies by 0.05 (root mean squares; 2 and 4% of the gap). From each method's conduction edge, 136 levels lay on average 0.53 eV higher in r²SCAN than in the RPA with G₀W₀'s edge, and 0.38 higher in HSE06 (20 and 14% of G₀W₀'s gap). DD-PBE0's and HISS's differed from the RPA's by 2 and 4% of it (root mean squares), though their gaps are 19 and 23% wider. None of those was a one-electron level, or that of a hydroxyl's own search. At 16 sites in ten oxides with other cations than In, Ga and Zn, about 50% more starts were added to r²SCAN's search for a hydroxyl at −1. Fourteen kept their energy within 0.05 eV. One came out 0.09 eV higher, and one 0.74 lower, which lowers its level by about a third of r²SCAN's gap. The following tests are of the same methods in amorphous In–Ga–Zn oxides. At 34 sites r²SCAN's search was repeated with twice the effort and another seed. Of their 60 forms, 49 kept their energy within 0.05 eV. Seven came out lower, by up to 0.4 eV (about 30% of r²SCAN's gap), and four higher, by up to 0.75. Forms in five compositions were relaxed again in cells eight times as large, in r²SCAN at the lower cutoff and with no new search. Some bare vacancies then gave their electrons to the band, and fell by 0.4 to 1.5 eV (30% of r²SCAN's gap or more), so the small cell can hold forms that a film wouldn't. They were all three neutral ones whose filled level lay within 0.3 eV of the conduction edge, three of 13 from there to 0.7, and seven of nine at +1 within 0.6, but none of 13 deeper forms. With electrons kept at the defect, 39 levels moved by 0.05 eV (root mean square; 4% of that gap), and 81 formation energies by 0.06, but 20 others, in which more than five atoms move over 0.5 Å, by 0.18 (15%). Those tests were made before the hydroxyl was searched at −1. With about twice the starts its energy stayed within 0.05 eV at 17 of 24 sites, fell at six, by up to 0.3 eV (about 25% of r²SCAN's gap), and rose at one, by 0.4. A site then also starts from the whole cell's other minima, which lowered about one in eight, by a median of 0.3 eV and up to 1.2. Others may be missed by as much. In cells eight times as large, 20 forms with two electrons trapped beside one H were relaxed again too. Five of the nine whose filled level lay over r²SCAN's conduction edge or within 0.3 eV of it gave them to the band, but none of 11 deeper ones. With their electrons kept, their levels moved by 0.05 eV (root mean square; 3% of r²SCAN's gap). With the hydroxyl, 13 r²SCAN levels differed in VASP by 0.02 eV (2% of the gap), and 11 lay on average 0.57 eV over the RPA's, HSE06's 0.36 over, DD-PBE0's 0.04 under and HISS's 0.06 over (19, 12, 1 and 2% of G₀W₀'s gap). The correction for images puts its whole charge at the H, which by a model of two point charges lowers its level by about 0.02 eV.", "lab_check": "Nothing that this method gives for defects in this film has been checked against measurements. Against six measured amorphous oxides with Sn or Mg, HSE06's gaps were on average 31% too narrow, and HISS's and DD-PBE0's 12 and 15% off (root mean squares). What follows is of the same method in oxides of In, Ga and Zn alone. We found no measured thermodynamic level or formation energy of this defect in an amorphous film, so those and their trends with composition are unchecked. r²SCAN and HSE06 make H a shallow donor in crystalline ZnO, In₂O₃ and β-Ga₂O₃, as H or muonium is observed to be, while DD-PBE0 and HISS put its (+1/−1) level 0.3 eV under β-Ga₂O₃'s conduction edge. In dense amorphous InGaZnO₄ each method makes the lowest H⁺ stabler than the lowest H⁻ up to the conduction edge, in all eight cells, and in HSE06 no neutral atom was stable at any of 58 sites, as measured carriers and muons imply. A hydroxyl beside two trapped electrons, which was searched after that check, is stabler than the cell's lowest H⁺ at the edge in one of them in DD-PBE0 and HISS, and in none in r²SCAN or HSE06. With no bar set, H⁻'s filled level there (at the 50 or so sites where it stood out from the valence band) was on average 27% shallower in HSE06 than a measured state that grows with H but may be OH's, and 3 to 6% deeper in HISS and DD-PBE0. Five of hydrogen's harmonic wavenumbers in crystalline ZnO and In₂O₃ were 5.3% from measured ones in r²SCAN (root mean square, with the stretches' anharmonicity taken out), which just misses our bar of 5%. HSE06's gap of amorphous InGaZnO₄ is 21% under measured ones, and DD-PBE0's and HISS's are 8 to 9% over.", "cell": {"atoms": "In40 Al20 O90", "side_Å": 12.43, "film's_density_g/cm³": 5.73}, "site": "cell 5, site 133, an O that was chosen at random, apart from its cell's others", "cell's_gap_eV": {"r²SCAN": 1.72, "HSE06": 2.73, "DD-PBE0": 3.75, "HISS": 3.64, "HSE06, relaxed": 2.78}, "calculated_static_permittivity_in_the_correction": 13.7, "charges": [{"charge": "+1", "starting_structures": "59, of which 15 went to another place or bonding", "hydrogen_is": "a hydroxyl", "hydrogen": [{"nearest_O_Å": 0.984, "next_O_Å": 1.79, "between_those_O_Å": 2.75, "nearest_O's_metals": "In at 2.14 Å (6 O), In at 2.28 Å (6 O), In at 2.35 Å (5 O)", "Bader_charge_e": 0.61}], "from_the_chosen_site_Å": 3.41, "film's_change": {"furthest_move": "In by 0.42 Å"}, "atoms_within_3.5_Å_xyz": "H 0.00 0.00 0.00; O 0.90 0.22 -0.33; O -1.42 -0.80 0.74; In -0.24 -0.82 2.41; In 1.48 -1.03 -1.96; In 0.44 2.20 -1.51; O -1.53 1.63 -1.53; In 2.43 1.22 1.04; In -1.99 -1.89 -0.98; O -0.16 -2.23 -1.92; O 1.36 0.42 2.70; O 1.32 2.79 0.22; Al -3.09 -0.26 1.06; O -2.84 1.47 1.35", "H's_wavenumbers_cm⁻¹": [3338, 1060, 826], "formation_energy_eV": {"r²SCAN": -0.53, "HSE06": -0.48, "DD-PBE0": -0.08, "HISS": -0.21, "HSE06, relaxed": -0.43}, "of_which_the_images'_correction_in_r²SCAN_eV": 0.12, "to_add_for_a_free_energy_eV": {"for its H, against 0.05 bar of H₂": {"100 °C": 0.44, "250 °C": 0.57}}}, {"charge": "0", "searched_without": "any start from the hydroxyl beside trapped electrons, which with one electron may be a form too, and the lowest", "starting_structures": "2, of which 1 trapped their charge elsewhere in the film and 1 gave electrons to the conduction band", "no_form": "r²SCAN found none here, and the hybrids weren't tried."}, {"charge": "−1", "searched_as": "H⁻ on metal", "starting_structures": "45, of which 7 went to another place or bonding and 10 gave electrons to the conduction band", "hydrogen_is": "H on metal", "hydrogen": [{"nearest_O_Å": 2.433, "its_metals": "In at 1.85 Å (5 O), In at 2.20 Å (5 O), In at 2.36 Å (5 O)", "Bader_charge_e": -0.47}], "from_the_chosen_site_Å": 2.36, "film's_change": {"furthest_move": "O by 0.81 Å", "move_over_0.5_Å": "1 O", "bonds_broken": "2 In–O", "bonds_made": "3 In–O"}, "atoms_within_3.5_Å_xyz": "H 0.00 0.00 0.00; In -1.34 0.83 -0.97; In 1.91 -1.05 0.28; In 1.15 1.84 0.91; O -1.46 -1.58 -1.15; O -0.88 2.05 1.03; O 2.16 1.00 -0.69; O 1.66 -0.02 2.12; O 0.69 -2.63 0.51; In -1.22 -2.25 1.20; O 1.60 -1.47 -1.91; O -0.42 0.96 -2.81; Al -0.02 -2.30 -2.08; In 1.69 0.69 -2.81; O -2.92 -0.65 1.53; O -0.90 -1.33 3.00", "H's_wavenumbers_cm⁻¹": [1404, 957, 669], "highest_filled_Kohn–Sham_level_with_over_8%_on_H,_where_near_or_over_the_valence_edge_eV": {"r²SCAN": -1.63, "HSE06": -2.45, "DD-PBE0": -3.44, "HISS": -3.26, "HSE06, relaxed": -2.48}, "formation_energy_eV": {"r²SCAN": 1.01, "HSE06": 0.87, "DD-PBE0": 0.41, "HISS": 0.44, "HSE06, relaxed": 0.83}, "of_which_the_images'_correction_in_r²SCAN_eV": 0.1, "to_add_for_a_free_energy_eV": {"for its H, against 0.05 bar of H₂": {"100 °C": 0.3}}}, {"charge": "−1", "searched_as": "a hydroxyl beside two trapped electrons", "starting_structures": "83, of which 30 gave electrons to the conduction band, 16 went to another place or bonding and 5 trapped their charge elsewhere in the film", "hydrogen_is": "a hydroxyl", "hydrogen": [{"nearest_O_Å": 1.033, "next_O_Å": 1.52, "between_those_O_Å": 2.55, "nearest_O's_metals": "In at 2.20 Å (5 O), In at 2.20 Å (6 O), In at 2.25 Å (3 O)", "Bader_charge_e": 0.62}], "trapped_electrons": {"of_the_highest_filled_level": "In with 3 O has 30% (and gains 0.86 e), In with 4 O has 9% (and gains 0.26 e)", "closest_of_those_metals": "In–In at 2.72 Å, against 3.23 in the perfect film"}, "from_the_chosen_site_Å": 1.68, "film's_change": {"furthest_move": "O by 1.43 Å", "move_over_0.5_Å": "4 O and 2 In", "bonds_broken": "4 In–O", "bonds_made": "2 In–O"}, "atoms_within_3.5_Å_xyz": "H 0.00 0.00 0.00; O 0.32 -0.98 -0.07; O -0.62 1.38 0.17; In -0.80 -1.74 1.73; In 1.28 2.29 0.07; In 0.04 -1.75 -2.11; O 0.15 0.33 -2.76; In -1.42 1.48 -1.92; In 2.48 -1.39 -0.04; O 2.82 0.68 -0.36; O -2.55 -0.69 1.38; O 0.23 -0.50 3.07; In -2.45 1.60 1.26; O -3.08 0.90 -0.72; O -2.08 -1.50 -2.17; O 0.61 2.75 -1.91", "H's_wavenumbers_cm⁻¹": [2432, 1182, 1174], "trapped_electrons'_Kohn–Sham_level_eV": {"r²SCAN": -0.52, "HSE06": -1.07, "DD-PBE0": -1.98, "HISS": -1.58, "HSE06, relaxed": -1.15}, "formation_energy_eV": {"r²SCAN": 0.73, "HSE06": 0.59, "DD-PBE0": 0.19, "HISS": 0.43, "HSE06, relaxed": 0.53}, "of_which_the_images'_correction_in_r²SCAN_eV": 0.07, "relaxed_at_+1,_in_r²SCAN_at_the_lower_cutoff": {"over_the_form_given_at_+1_eV": 0.46, "film's_furthest_atom_from_its_first_place_Å": 0.65}}], "level_(+1/−1)_from_the_conduction_edge_eV": {"r²SCAN": 0.63, "HSE06": 0.54, "DD-PBE0": 0.13, "HISS": 0.32, "HSE06, relaxed": 0.48}, "that_level_with_each_form_at_−1_eV": {"searched as H⁻ on metal": {"r²SCAN": 0.77, "HSE06": 0.68, "DD-PBE0": 0.24, "HISS": 0.33, "HSE06, relaxed": 0.63}, "searched as a hydroxyl beside two trapped electrons": {"r²SCAN": 0.63, "HSE06": 0.54, "DD-PBE0": 0.13, "HISS": 0.32, "HSE06, relaxed": 0.48}}, "stable_charge_at_the_conduction_edge,_before_any_hop": {"r²SCAN": "+1", "HSE06": "+1", "DD-PBE0": "+1", "HISS": "+1", "HSE06, relaxed": "+1"}, "those_methods_agree_on_it": true, "notes": ["In the second form at −1, a start whose charge was trapped further off, and so doesn't count as this defect's, lay 0.4 eV lower in the search."], "note_on_the_runs": "A run of rough relaxations has up to four, with the time of all and the steps of the longest.", "run_times": ["rough r²SCAN relaxations of a search, in our DFT code, 55 runs (150 to 151 atoms): 48 to 1,122 s each on 4 vCPUs (AMD EPYC, Intel Xeon).", "relaxations with a learned potential, and not DFT, 2 runs (151 atoms): 6 to 7 s each on one shared H100.", "r²SCAN relaxation and single point, in our DFT code, 4 runs (150 to 151 atoms): 154 to 448 s each on 8 vCPUs (AMD EPYC, Intel Xeon).", "single points in HSE06, DD-PBE0, HISS, with the search for lower states, in our DFT code, 4 runs (150 to 151 atoms): 504 to 1,980 s each on 16 vCPUs (AMD EPYC, Intel Xeon).", "HSE06 relaxation and single point, in our DFT code, 4 runs (150 to 151 atoms): 251 to 1,267 s each on 16 vCPUs (AMD EPYC, Intel Xeon).", "r²SCAN force constants by finite differences, in our DFT code, 3 runs (151 atoms): 113 to 389 s each on 8 vCPUs (AMD EPYC, Intel Xeon).", "the molecule H₂ in each method, in our DFT code (2 atoms): 43 s on one H200.", "single points in r²SCAN, HSE06, DD-PBE0, HISS, with the search for lower states, in our DFT code (150 atoms): 1,736 s on 32 vCPUs (AMD EPYC).", "single points in HSE06, with the search for lower states, in our DFT code (150 atoms): 30 s on one H100."]}